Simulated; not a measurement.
{"formula": "PbNb2O6", "space_group": "R3", "property": "spontaneous polarisation and its reversal", "method": {"name": "r²SCAN, by the Berry phase along a path from a relaxed non-polar structure, at 0 K", "program": "The DFT code, with our own scripts for that structure, the path, the branch and the barrier", "known_error": "In our tests on 22 ferroelectric phases, the polarisation at 0 K was typically 28% from the one measured at finite temperature and usually too high, by half or more in all five with barriers under 5 meV per atom. At worst it was 6.6 times the measured one in SrBi₂Ta₂O₉ and 3.5 times in Sn₂P₂S₆, or 1.9 and 2.3 times other published values, which we took up only after seeing those misses. No measurement tests the barrier or the field."}, "notes": ["The polarisation is the change from the reference, a non-polar structure halfway to the reversed crystal, on the one branch that the Berry phase follows over 5 points of a path from there to the crystal, which are interpolated and not relaxed. It is the charge that this route carries, and one that moves other atoms, or turns whole molecules, can give another size or the opposite sign.", "The reference was relaxed with its symmetry held, and is given with its own axes, origin and order of sites.", "The shifts of the crystal's sites run from the reference to the crystal, and are measured from the mean of the O atoms.", "Of four far references that were found, DFT was given only the one that a learned potential, PET-OMat, chose after relaxing each itself. No value here is the potential's.", "References were sought only in the crystal's primitive cell. An antipolar order that needs a larger cell wasn't tried, and could lie far lower, even below the crystal.", "The values leave out spin–orbit coupling.", "The remaining notes are on the crystal's structure and ground state.", "The crystal's structure is within 0.1 Å of space group R-3.", "In a wide-gap oxide of Ti, V, Nb, Ta, Mo or W, the gap in r²SCAN is typically 0 to 15% below the measured edge of absorption, by our tests."], "caution": "Some of these results are doubtful; see the notes after them.", "values": {"spontaneous_polarisation_μC_per_cm2": 0.6, "switching_barrier_upper_bound_meV_per_atom": 0.0, "polar_well_depth_upper_bound_meV_per_atom": 0.0, "ideal_switching_field_upper_bound_MV_per_cm": null, "its_components_along_the_axes_μC_per_cm2": {"c": -0.6}, "quanta_between_branches_μC_per_cm2": {"c": 50.2}, "shifts_along_the_polarisation_Å": {"Pb1": 0.0, "Pb2": 0.03, "Pb3": 0.0, "Nb1": 0.0, "Nb2": 0.0, "O1": 0.0, "O2": 0.0, "O3": 0.0, "O4": 0.0, "O5": 0.0, "O6": 0.0}, "reference_band_gap_eV": 3.17, "reference_energy_above_the_crystal_meV_per_atom": 0.0, "reference_structure": {"space_group": "R-3", "cell": {"a": 10.515, "c": 11.62}, "sites": [["Pb", "3a", 0, 0, 0], ["Pb", "6c", 0, 0, 0.3196], ["Nb", "18f", 0.0044, 0.3518, 0.5181], ["O", "18f", 0.002, 0.7212, 0.9974], ["O", "18f", 0.0284, 0.5141, 0.1347], ["O", "18f", 0.0953, 0.9041, 0.8103]]}}, "structure": {"cell": {"a": 10.515, "c": 11.62}, "sites": [["Pb", "3a", 0, 0, 0], ["Pb", "3a", 0, 0, 0.3177], ["Pb", "3a", 0, 0, 0.6392], ["Nb", "9b", 0.0043, 0.6526, 0.838], ["Nb", "9b", 0.0186, 0.3377, 0.1352], ["O", "9b", 0.0017, 0.2806, 0.3173], ["O", "9b", 0.0283, 0.5143, 0.4545], ["O", "9b", 0.0546, 0.669, 0.9892], ["O", "9b", 0.0951, 0.1908, 0.1304], ["O", "9b", 0.1808, 0.362, 0.5184], ["O", "9b", 0.1917, 0.0962, 0.5099]], "relaxed_in": "r²SCAN", "starting_structure": "a calculated one from the Materials Project"}, "ground_state": {"method": "r²SCAN", "program": "dft", "energy_above_hull_meV_per_atom": 0, "magnetic_order": "none"}, "notes_on_the_results": {"notes": ["The energy hardly changes along the path, so the calculation can't tell whether the crystal is polar at all.", "No switching field is given, since the polarisation is under 1 μC/cm².", "The path has a gap at every point that was calculated.", "The search went on to far references, which take a large shear, or a shift of over 1.2 Å for some atom or 0.56 Å as a root mean square. Their paths' values are printed only for comparison, since a real crystal may well not switch by so long a route.", "A far one, in space group P-1, lies 124 meV per atom above the crystal. Its unrelaxed path's barrier is 663 meV per atom, and it carries 101 μC/cm²."]}, "run_times": {"this_property": ["r²SCAN relaxation, 4 runs (27 atoms): from 11 s (32 k-points, 3 steps) to 32 s (36 k-points, 17 steps) on 16 vCPUs (Intel Xeon), summing to 79 s.", "r²SCAN single point with band energies, 5 runs (27 atoms): from 9 s (32 k-points, bands at 31 k-points) to 47 s (36 k-points, bands at 98 k-points) on 16 vCPUs (Intel Xeon), summing to 2.2 min.", "r²SCAN single point with Berry-phase polarisation, 5 runs (27 atoms, 4×4×4 k-mesh): 23 to 38 s each on 4 vCPUs (Intel Xeon), summing to 2.5 min.", "r²SCAN single point with Berry-phase polarisation, 10 runs (27 atoms, 4×4×4 k-mesh): 11 to 27 s each on 16 vCPUs, summing to 3.1 min.", "The learned potential PET-OMat, screening of polarisation-switching paths (27 atoms, 4 paths): 50 s on 4 vCPUs (Intel Xeon).", "r²SCAN single point (27 atoms, 120 k-points): 39 s on 16 vCPUs (Intel Xeon).", "Together these used 2.2 vCPU-hours."]}}